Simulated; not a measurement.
{"formula": "LiVN2", "space_group": "I-42d", "property": "relaxed structure and formation energy", "method": {"name": "r²SCAN", "program": "dft", "known_error": "On compounds other than oxides and halides in our tests, it missed measured formation enthalpies by 0.06 eV per atom and volumes by 1.6% on average. Its competing phases and elements may have used any of our builds. Put on one zero, their energies agreed within 0.13 meV per atom in nine of ten, but about one magnetic run in fifty ended in another state."}, "notes": ["A learned potential took the relaxation's first steps, and DFT finished it. No distortion of lower symmetry was looked for, except any that an order of spins or orbitals brings, so the crystal may be unstable against one.", "The hull is built from a list of measured and predicted phases of these elements, in the same method. Most of those were relaxed by a learned potential and then loosely by DFT, which in a few left the potential's cell as it was.", "In our tests the cohesive energies of 22 transition metals missed by 0.4 eV per atom on average, and a compound carries its elements' errors in proportion.", "The formation energy is relative to bcc Li, bcc V and N₂ molecules.", "The gap in r²SCAN is typically 20 to 30% too narrow, by our tests."], "values": {"formation_energy_eV_per_atom": -0.998, "energy_above_hull_meV_per_atom": 20, "cohesive_energy_eV_per_atom": 4.95, "band_gap_eV": 1.64, "gap_is_direct": false, "least_direct_gap_eV": 2.01, "density_g_per_cm3": 3.17, "volume_Å3_per_atom": 11.23, "magnetic_order": "none", "dimensions_of_bonding": 3, "is_polar": false, "nearest_neighbours_Å": {"V–N": 1.8, "Li–N": 2.11}, "neighbours": {"Li": "4 N at 2.11 Å [LiN₄ tetrahedron, angles 104 to 121°]", "V": "4 N at 1.80 Å, 4 Li at 3.12 Å and 4 V at 3.12 Å [VN₄ tetrahedron]", "N": "2 V at 1.80 Å (120° apart) and 2 Li at 2.11 Å"}, "shortest_distances_of_other_pairs_Å": {"Li–Li": 3.12}, "lowest_mixture_of_other_formulas": [{"formula": "LiV3N4", "space_group": "Pnn2", "share_of_atoms": 0.545, "formation_energy_eV_per_atom": -1.201, "structure_is_by_analogy": true}, {"formula": "Li4VN3", "space_group": "Ibca", "share_of_atoms": 0.364, "formation_energy_eV_per_atom": -0.991, "structure_is_by_analogy": true}, {"formula": "N2", "space_group": "Pa-3", "share_of_atoms": 0.091, "formation_energy_eV_per_atom": -0.016, "structure_is_from": "the Materials Project"}], "energy_above_that_mixture_meV_per_atom": 19}, "structure": {"cell": {"a": 4.633, "c": 8.373}, "sites": [["Li", "4a", 0, 0, 0], ["V", "4b", 0, 0, 0.5], ["N", "8d", 0.3071, 0.25, 0.125]], "relaxed_in": "r²SCAN", "before_relaxation": {"source": "a calculated one from the Alexandria database", "space_group": "I-42d", "cell": {"a": 4.678, "c": 8.467}, "sites": [["Li", "4a", 0, 0, 0], ["V", "4b", 0, 0, 0.5], ["N", "8d", 0.3078, 0.25, 0.125]]}}, "notes_on_the_results": {"notes": ["Through its 4 N, Li shares corners with 4 Li (Li–N–Li 95°) and 8 V. Through its 4 N, V shares corners with 8 Li and 4 V (V–N–V 120°).", "The crystal lies 20 meV per atom above another structure of this formula, one from the Materials Project in space group Pna2_1. That structure has a formation energy of −1.018 eV per atom and 11.2 Å³ per atom, and is listed with 16 atoms in its primitive cell. On its own mesh of k-points, that structure's gap is 1.6 eV in r²SCAN.", "The relaxed crystal is itself among the listed phases, one built by analogy.", "No moments survive from a start with parallel spins.", "The band gap is indirect, from a point near k = (0.56, 0, 0) to Γ. The least direct gap lies at a point near k = (0.56, 0, 0). Here k is in the reciprocal axes of the conventional cell."]}, "run_times": {"relaxation_and_ground_state": ["The learned potential PET-OMat, first guess at the structure, which DFT may not use (8 atoms): 11 s on 4 vCPUs (AMD EPYC).", "r²SCAN single point, 2 runs (8 atoms): 6 s (432 k-points) and 8 s (5×5×5 k-mesh, spin-polarised) on 4 vCPUs (AMD EPYC).", "r²SCAN relaxation (8 atoms, 5×5×5 k-mesh, 4 steps): 5 s on 4 vCPUs (AMD EPYC).", "r²SCAN single point with band energies, 2 runs (8 atoms, 5×5×5 k-mesh): 3 s (bands at 11 k-points) and 4 s (bands at 71 k-points) on 4 vCPUs (AMD EPYC).", "Together these used 2.5 vCPU-minutes."]}}